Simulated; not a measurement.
{"material": "amorphous SiO₂/largely crystalline HfO₂ with an oxide layer of 75% Li and 25% Pr", "family": "dipole layers between amorphous silica and largely crystalline hafnia", "design": {"dopant": "Pr", "codopant": "Li", "share": 75}, "added_cations_1e14_per_cm2": {"Li": 5.44, "Pr": 1.81}, "method": "Learned potentials made this structure. NEP89 quenched the two films, and PET-MAD relaxed them, and then, with every mass set to 25 u, melted the middle of the stack at 5000 K, held it at 3200 K for 4.5 ps, cooled it to 1400 K in 9 ps and then to 100 K, and relaxed it. r²SCAN in our DFT code at 500 eV (PAW, Γ point, dipole correction) then relaxed it for up to 12 steps, towards 0.12 eV/Å. Atoms tagged 0 stayed where the potentials put them, and those tagged 2 moved as one body. The undoped stacks' and crystalline oxides' values were calculated beforehand in our DFT code, with the same PAW files. A threshold shift is the vacuum step of a blank, which is the same stack with a layer of HfO₂, less this stack's. The learned potential is poor for open 4f shells, so it melted La in place of Pr, and only the DFT relaxation tells the two apart. There Pr is trivalent, with its 4f electrons held in the core, so their levels are left out of the gap.", "check_against_measurements": "This method missed its check: for six elements, differences between mean shifts were 0.32 V off, where 0.25 was allowed and predicting no change gives 0.44. That supports a large change's direction, and not its size. The other quantities are unchecked. No measured shift was compared for Li. No measured shift was compared for Pr.", "limits": "There is no silicon channel, gate metal or fixed charge, and the layer was put at the interface by hand. The potentials have no explicit long-range electrostatics. PET-MAD's energies favour large dipoles more than r²SCAN's do, so it probably exaggerates differences between layers. The slab's free faces can set its gap. The melt's height is fixed by an assumed volume for each oxide, which the added thickness mostly repeats.", "note": "This is one small glass. Its step scatters from glass to glass by 0.6 to 1.2 V, depending on the layer, so only the mean of many is a prediction. A state's shares are as our DFT code divides it among the atoms, and another division would give other shares.", "caution": "Some of these results are doubtful; see the notes after them.", "zero_of_the_shifts": "The blank only adds HfO₂ to HfO₂, which should shift nothing, yet its vacuum step lies 0.26 ± 0.05 V from that of the stack with no layer, for an unknown cause. So the zero of these shifts is unsure by about that much, and those from the blank were mostly more negative than the measured ones.", "threshold_shift_of_all_cells_V": {"mean": -0.906, "standard_error": 0.068, "cells": 128, "mean_from_the_stack_with_no_layer": -0.641}, "r2SCAN": {"vacuum_step_hafnia_less_silica_eV": -1.292, "slab_gap_eV": 4.228, "highest_filled_state_shares": {"O": 0.95, "Si": 0.02, "Hf": 0.01, "Li": 0.01, "Pr": 0.01}, "lowest_empty_state_shares": {"O": 0.4, "Si": 0.0, "Hf": 0.6, "Li": 0.0, "Pr": 0.0}, "threshold_shift_V": -0.125, "largest_force_left_eV_per_angstrom": 0.034, "dopants": {"Li": {"effective_coordination_number": 3.09, "oxygen_bond_angstrom": 1.943, "share_of_its_oxygens_on_Si": 0.53, "share_of_its_oxygens_on_Hf": 0.67}, "Pr": {"effective_coordination_number": 5.7, "oxygen_bond_angstrom": 2.424, "share_of_its_oxygens_on_Si": 0.55, "share_of_its_oxygens_on_Hf": 0.45}}, "Si_O_Si_bridges": 41, "oxygens_on_one_Si": 14, "O_O_bonds": 0}, "structure_from_the_learned_potentials": {"cell_angstrom": [10.5, 10.5, 28.0], "elements": "O O O O O O Si O O O O O Si Si O O Si O O Si O O Si Si O O O Si O Si Si O O O O O Si O O O Si O O Si Si Si O Si Si Si Si Si O O Si Si O O O O O Si O O Si O O O O O O O Hf O Hf Hf O Hf Hf Hf O Hf O O O O O O O Hf Hf O Hf Hf O O O O Hf O O O Hf O O O O Hf O O O O O Hf O O O Hf Hf Hf O Hf O O O Hf Hf O O O O O O O O O O Hf Hf O O O Hf O Li O Li Li Li Li Li Pr Pr O O O O O", "tags": "11011101000011110100001111110101011001101010001011111001111110011000000121112121222212212121211121221121211211122111211112222122112212222121112211111111111111", "positions_angstrom": [[0.032, 1.797, 12.163], [6.714, 0.062, 13.516], [5.738, 10.232, 6.313], [6.953, 5.709, 12.908], [2.37, 3.176, 11.906], [4.925, 2.249, 9.793], [6.43, 6.566, 7.541], [0.344, 9.77, 10.982], [1.25, 0.537, 7.426], [0.655, 1.933, 5.306], [3.642, 8.702, 6.751], [6.142, 5.999, 9.063], [5.202, 0.43, 13.976], [4.814, 6.324, 9.981], [10.049, 1.399, 9.121], [5.641, 7.591, 14.005], [0.728, 7.141, 7.942], [2.282, 1.966, 9.395], [9.621, 7.134, 5.395], [8.644, 1.46, 8.28], [10.139, 5.967, 7.7], [3.02, 0.403, 5.633], [3.11, 4.625, 11.713], [7.165, 10.092, 12.03], [7.208, 8.454, 12.035], [4.971, 2.016, 13.841], [0.05, 7.37, 12.071], [0.675, 5.961, 12.741], [0.461, 9.756, 5.2], [6.294, 7.17, 12.585], [0.999, 1.764, 8.463], [3.942, 4.979, 10.335], [2.16, 6.698, 7.29], [0.976, 7.557, 9.543], [6.604, 3.043, 11.679], [4.944, 6.432, 6.827], [1.363, 0.512, 5.81], [7.615, 2.25, 9.324], [8.591, 0.221, 11.664], [7.773, 0.113, 8.054], [3.729, 1.218, 9.5], [8.379, 9.39, 5.884], [6.287, 0.425, 10.927], [7.14, 9.61, 6.941], [4.124, 10.233, 6.69], [3.674, 7.267, 7.462], [4.897, 10.323, 15.445], [10.28, 2.947, 6.29], [0.937, 8.257, 11.019], [10.113, 0.168, 12.148], [3.06, 10.074, 11.999], [6.419, 2.012, 10.448], [10.093, 4.816, 12.853], [0.056, 8.493, 7.347], [9.87, 8.713, 5.894], [7.71, 2.59, 15.753], [2.169, 0.684, 12.716], [2.38, 8.582, 11.838], [4.102, 4.812, 12.958], [4.276, 9.873, 13.052], [8.64, 1.286, 15.654], [9.252, 5.818, 6.343], [8.962, 2.128, 6.828], [5.19, 7.032, 11.376], [1.522, 2.17, 12.867], [9.746, 4.379, 5.7], [3.961, 7.389, 9.057], [6.796, 8.162, 7.604], [7.65, 5.815, 6.749], [4.055, 0.388, 8.184], [0.745, 3.134, 7.606], [3.561, 0.053, 10.585], [5.253, 6.666, 21.269], [8.741, 4.238, 19.093], [5.356, 0.363, 17.291], [5.818, 3.88, 13.436], [5.253, 2.782, 22.743], [6.989, 8.136, 18.6], [3.503, 4.078, 22.373], [1.715, 0.152, 16.925], [1.753, 2.782, 22.745], [7.004, 9.329, 22.37], [0.003, 0.299, 20.984], [7.003, 2.828, 20.788], [6.884, 6.59, 17.274], [5.256, 8.034, 22.741], [5.253, 10.474, 22.795], [2.027, 9.397, 15.468], [3.501, 2.827, 20.788], [9.023, 5.638, 17.301], [3.503, 9.328, 22.37], [8.804, 9.348, 18.963], [7.001, 4.078, 22.373], [10.4, 2.951, 18.652], [5.042, 9.326, 18.532], [0.269, 4.382, 17.355], [3.503, 0.3, 20.981], [7.115, 9.709, 17.158], [8.751, 6.664, 21.271], [0.007, 8.078, 20.784], [1.768, 6.913, 19.179], [3.178, 4.363, 17.449], [0.004, 9.326, 22.372], [1.76, 2.182, 19.177], [3.504, 5.55, 20.984], [1.254, 2.497, 14.402], [5.431, 4.142, 18.6], [1.753, 6.664, 21.268], [8.68, 1.63, 18.994], [0.098, 6.971, 17.125], [6.538, 2.003, 16.817], [8.754, 8.033, 22.742], [8.753, 10.475, 22.8], [7.119, 3.123, 18.687], [1.335, 6.523, 14.15], [8.766, 6.27, 15.393], [0.004, 2.826, 20.791], [8.853, 0.25, 17.461], [0.034, 8.224, 18.652], [3.617, 2.832, 18.629], [1.911, 9.428, 18.479], [5.254, 1.415, 21.27], [3.504, 8.077, 20.786], [1.753, 5.224, 22.796], [5.253, 5.224, 22.797], [4.964, 5.512, 17.168], [1.753, 1.414, 21.272], [8.754, 2.783, 22.745], [10.31, 9.518, 16.91], [3.683, 7.108, 16.875], [8.75, 5.224, 22.799], [7.002, 5.55, 20.983], [5.479, 4.897, 15.398], [7.007, 8.079, 20.785], [1.753, 8.032, 22.74], [7.006, 0.302, 20.982], [1.754, 10.473, 22.798], [3.478, 8.015, 18.695], [0.002, 4.078, 22.374], [3.437, 1.261, 17.272], [5.168, 6.864, 19.152], [8.801, 6.899, 19.033], [8.755, 1.415, 21.274], [0.001, 5.55, 20.985], [9.228, 3.314, 12.093], [10.204, 10.098, 13.642], [1.646, 5.691, 17.657], [1.349, 3.714, 15.789], [10.202, 1.298, 14.636], [6.826, 6.456, 15.171], [8.576, 5.12, 13.896], [10.229, 8.096, 14.924], [3.453, 7.796, 14.512], [5.348, 1.622, 19.093], [0.178, 1.481, 17.24], [7.584, 3.295, 14.331], [1.906, 5.698, 11.713], [8.134, 3.744, 16.824]]}, "structure_after_r2SCAN": {"cell_angstrom": [10.5, 10.5, 28.0], "elements": "O O O O O O Si O O O O O Si Si O O Si O O Si O O Si Si O O O Si O Si Si O O O O O Si O O O Si O O Si Si Si O Si Si Si Si Si O O Si Si O O O O O Si O O Si O O O O O O O Hf O Hf Hf O Hf Hf Hf O Hf O O O O O O O Hf Hf O Hf Hf O O O O Hf O O O Hf O O O O Hf O O O O O Hf O O O Hf Hf Hf O Hf O O O Hf Hf O O O O O O O O O O Hf Hf O O O Hf O Li O Li Li Li Li Li Pr Pr O O O O O", "tags": "11011101000011110100001111110101011001101010001011111001111110011000000121112121222212212121211121221121211211122111211112222122112212222121112211111111111111", "positions_angstrom": [[0.191, 1.761, 12.086], [6.877, 0.03, 13.354], [5.738, 10.232, 6.313], [7.096, 5.697, 12.668], [2.578, 3.085, 11.854], [4.918, 2.256, 9.77], [6.43, 6.566, 7.541], [0.47, 9.724, 10.92], [1.25, 0.537, 7.426], [0.655, 1.933, 5.306], [3.642, 8.702, 6.751], [6.142, 5.999, 9.063], [5.369, 0.393, 13.831], [4.833, 6.337, 9.968], [10.049, 1.396, 9.12], [5.936, 7.612, 13.89], [0.728, 7.141, 7.942], [2.276, 1.949, 9.403], [9.621, 7.134, 5.395], [8.644, 1.46, 8.28], [10.139, 5.967, 7.7], [3.02, 0.403, 5.633], [3.229, 4.569, 11.647], [7.289, 10.086, 11.849], [7.326, 8.45, 11.786], [5.12, 1.982, 13.704], [0.186, 7.316, 12.085], [0.813, 5.849, 12.652], [0.461, 9.756, 5.2], [6.459, 7.176, 12.429], [0.999, 1.764, 8.463], [4.051, 4.94, 10.284], [2.16, 6.698, 7.29], [1.003, 7.507, 9.535], [6.656, 3.059, 11.569], [4.944, 6.432, 6.827], [1.363, 0.512, 5.81], [7.605, 2.302, 9.236], [8.713, 0.235, 11.488], [7.773, 0.113, 8.054], [3.73, 1.217, 9.49], [8.379, 9.39, 5.884], [6.366, 0.432, 10.801], [7.14, 9.61, 6.941], [4.124, 10.233, 6.69], [3.674, 7.267, 7.462], [5.097, 10.293, 15.303], [10.28, 2.947, 6.29], [1.036, 8.209, 10.997], [10.213, 0.152, 12.04], [3.177, 9.999, 11.953], [6.434, 2.028, 10.359], [10.231, 4.71, 12.742], [0.056, 8.493, 7.347], [9.87, 8.713, 5.894], [7.922, 2.622, 15.528], [2.292, 0.593, 12.69], [2.491, 8.504, 11.804], [4.192, 4.839, 12.91], [4.441, 9.803, 12.938], [8.857, 1.324, 15.478], [9.252, 5.818, 6.343], [8.962, 2.128, 6.828], [5.2, 7.066, 11.362], [1.691, 2.095, 12.786], [9.746, 4.379, 5.7], [3.961, 7.389, 9.057], [6.796, 8.162, 7.604], [7.65, 5.815, 6.749], [4.055, 0.388, 8.184], [0.745, 3.134, 7.606], [3.609, 0.016, 10.536], [5.57, 6.697, 21.014], [9.044, 4.265, 18.83], [5.643, 0.385, 17.097], [5.952, 3.886, 13.319], [5.569, 2.813, 22.487], [7.296, 8.181, 18.361], [3.819, 4.109, 22.117], [2.022, 0.128, 16.559], [2.07, 2.814, 22.49], [7.32, 9.36, 22.115], [0.32, 0.33, 20.729], [7.319, 2.859, 20.533], [7.188, 6.644, 17.043], [5.572, 8.065, 22.485], [5.569, 10.505, 22.539], [2.281, 9.276, 15.165], [3.817, 2.858, 20.532], [9.314, 5.656, 17.06], [3.819, 9.359, 22.115], [9.133, 9.371, 18.73], [7.317, 4.109, 22.117], [10.71, 2.961, 18.382], [5.353, 9.341, 18.334], [0.56, 4.386, 17.084], [3.819, 0.331, 20.725], [7.408, 9.765, 16.958], [9.067, 6.695, 21.015], [0.323, 8.11, 20.529], [2.078, 6.937, 18.926], [3.484, 4.409, 17.237], [0.32, 9.357, 22.116], [2.064, 2.256, 18.938], [3.82, 5.582, 20.728], [1.458, 2.417, 14.326], [5.739, 4.17, 18.398], [2.069, 6.695, 21.013], [8.978, 1.656, 18.739], [0.404, 6.963, 16.886], [6.72, 2.082, 16.556], [9.07, 8.064, 22.486], [9.069, 10.506, 22.544], [7.419, 3.148, 18.44], [1.561, 6.343, 14.035], [9.022, 6.292, 15.154], [0.32, 2.857, 20.535], [9.182, 0.254, 17.233], [0.359, 8.234, 18.393], [3.911, 2.85, 18.374], [2.235, 9.442, 18.146], [5.57, 1.446, 21.014], [3.82, 8.108, 20.53], [2.069, 5.255, 22.54], [5.569, 5.255, 22.542], [5.267, 5.548, 16.995], [2.069, 1.445, 21.017], [9.071, 2.814, 22.49], [10.608, 9.507, 16.638], [3.975, 7.123, 16.625], [9.066, 5.255, 22.543], [7.318, 5.581, 20.727], [5.766, 4.911, 15.222], [7.323, 8.11, 20.53], [2.069, 8.064, 22.484], [7.322, 0.333, 20.727], [2.07, 10.505, 22.542], [3.778, 8.048, 18.44], [0.318, 4.109, 22.119], [3.7, 1.258, 17.058], [5.463, 6.874, 18.896], [9.112, 6.924, 18.786], [9.071, 1.447, 21.018], [0.317, 5.582, 20.729], [9.3, 3.238, 12.038], [10.267, 10.083, 13.53], [1.949, 5.708, 17.393], [1.582, 3.834, 15.499], [10.374, 1.305, 14.476], [7.106, 6.542, 15.019], [8.697, 5.135, 13.693], [10.538, 8.06, 14.718], [3.698, 7.628, 14.281], [5.653, 1.645, 18.855], [0.495, 1.444, 17.022], [7.779, 3.289, 14.086], [1.984, 5.59, 11.563], [8.401, 3.774, 16.573]]}, "notes_on_the_results": {"known_limit": "Where our DFT code holds a lanthanide's 4f shell in the core, it uses pslibrary's PAW files with an added f projector. That projector was set by agreement with VASP, so a repeat in VASP isn't wholly independent. "}, "run_times": ["melt and quench of 2 cells with the learned potential PET-MAD, 64 runs (158 atoms): 2,025 to 6,160 s each on 4 vCPUs (AMD EPYC, Intel Xeon).", "r²SCAN relaxation in our DFT code, 128 runs (158 atoms): 114 to 981 s each on 16 vCPUs (AMD EPYC, Intel Xeon).", "HSE06 single point in our DFT code, 4 runs (158 atoms): 711 to 928 s each on 16 vCPUs (Intel Xeon)."]}